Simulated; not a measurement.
{"formula": "SrO", "space_group": "Fm-3m", "property": "vacancy", "of": {"defect": "O vacancy", "charge": 0}, "method": {"name": "r²SCAN supercell, relaxed in a fixed cell", "program": "dft", "known_error": "In 25 pure metals the vacancy's energy was 0.3 eV from the measured one on average and up to 1.1 eV off, and O's in twelve oxides 0.8 eV and up to 1.9; no alloy or metallic compound was checked, and of magnetic compounds only two oxides, whose O vacancies were 0.3 and 0.9 eV too high."}, "notes": ["It is in a supercell of 64 atoms that repeats every 10.3 Å.", "In the compound the chemical potential of O is at most its element's, and wherever it is lower, the vacancy costs less by as much.", "Only the neutral defect was calculated, though in a crystal with a gap a charged one may cost less.", "The remaining notes are on the crystal's structure and ground state.", "The gap in r²SCAN is typically 20 to 30% too narrow, by our tests."], "caution": "The crystal's structure or ground state is in some doubt; see the notes after the results.", "structure": {"cell": {"a": 5.16}, "sites": [["Sr", "4a", 0, 0, 0], ["O", "4b", 0.5, 0.5, 0.5]], "relaxed_in": "r²SCAN", "starting_structure": "a measured one from the Crystallography Open Database"}, "values": {"formation_energy_with_its_atom_put_in_its_element_eV": 6.91, "the_same_with_no_atom_moved_eV": 7.04, "element_as": "O₂ molecules", "change_of_net_moment_muB": 0.0}, "ground_state": {"method": "r²SCAN", "program": "dft", "energy_above_hull_meV_per_atom": 0, "magnetic_order": "none"}, "notes_on_the_results": {"notes": ["Relaxing moves the nearest atoms: 6 Sr by 0.07 Å outwards on average.", "The crystal's gap in r²SCAN is 3.80 eV, and the vacancy leaves 2.0 electrons in it, about 3.2 eV above the valence band.", "A learned potential (PET-OMat) gave DFT its first guess, and found no other low minimum by pushing the atoms around this vacancy.", "The remaining notes are on the crystal's structure and ground state.", "Learned potentials relaxed some other structures of this formula and put them higher, and DFT didn't calculate them, so one may still be lower."]}, "run_times": {"this_property": ["The learned potential PET-OMat, relaxations of a supercell with a vacancy (63 atoms, 1 defect position): 34 s on 16 vCPUs (AMD EPYC).", "r²SCAN relaxation in a fixed cell, 2 runs (2×2×2 k-mesh): 29 s (64 atoms, 3 steps) and 44 s (63 atoms, 4 steps) on 16 vCPUs (AMD EPYC).", "r²SCAN single point, 3 runs (63 atoms): from 30 s (3×3×3 k-mesh) to 34 s (2×2×2 k-mesh, spin-polarised) on 16 vCPUs, summing to 96 s.", "r²SCAN single point, 3 runs: from 1 s (2 atoms, 864 k-points) to 42 s (63 atoms, 2×2×2 k-mesh) on 4 vCPUs (AMD EPYC), summing to 44 s.", "Together these used 57 vCPU-minutes.", "Its runs, timed or not, include those on the perfect crystal, but not any shared ones behind its element's energy."]}}